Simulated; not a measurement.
{"material": "amorphous Y₀.₉Sc₀.₁O₁.₅ on 4H-SiC", "family": "amorphous insulators on GaN and silicon carbide", "design": {"channel": "4H-SiC", "host": "Y", "guest": "Sc", "share": 0.1, "nitrogen": 0}, "what": "one periodic stack of amorphous Y₀.₉Sc₀.₁O₁.₅ and 4H-SiC(0001), with two interfaces", "formula": "Sc4Y34C120H24O69Si120", "method": "Quenched from the melt with the learned potential PET-MAD, and partly relaxed in r²SCAN with the channel's inner planes held. The barriers use this stack's line-up, HSE06 edges for the channel, and dielectric-dependent PBE0 edges for the vibrating glass. The channel is two mirrored halves, whose backs are capped with hydrogen and face each other across a gap.", "check_against_measurements": {"summary": "Barriers for holes were compared with 18 photoemission values from three groups, mostly of simple oxides on GaN. A change of insulator within one group's values was 0.63 eV off, against 1.03 eV for predicting no change, but among the metal oxides alone it was hardly better than predicting no change. Barriers for electrons failed the same check (1.6 eV off, no better than no change), and oxynitrides, the interface's own dipole and the other properties are unchecked.", "properties": {"barrier for holes": {"bar": "missed, with an error in a change of 0.63 eV, where 0.5 was allowed and predicting no change gives 1.03", "least_change_taken_as_resolved": "0.65 eV"}}, "failed": {"barrier for electrons": "an error in a change of 1.63 eV, against a bar of 0.50 and 1.60 for predicting no change"}}, "known_limit": "Against 12 measured cases on GaN and SiC, ten of this method's conduction edges were within about 0.8 eV, as often high as low. MgO's was about 3 eV too low, and that of an oxide of Al and Ti 1.5 eV too high. So a change in the barrier for electrons between insulators was no better than predicting none.", "caveats": ["By our own rule, a cell is partly crystallised if its cations' strongest Bragg peak is over half a perfect crystal's. Glassy ones have 0.15 to 0.4 of it, and some lie between.", "The hybrid's gaps of these glasses can miss those of real films by about 2 eV either way. Silica's is 9.9 eV against a measured 8.9 (Afanas'ev and Stesmans, 2000), and MgO's barriers on GaN are 2.3 eV for holes and 0.1 for electrons, against a measured 1.2 and 2.8 (Supardan and colleagues, 2019)."], "quench_ps": 13.8, "partly_crystallised": false, "strongest_bragg_peak_of_the_cations": 0.365, "barriers_ev": {"electrons": -0.452, "holes": 2.968}, "r2scan_gap_at_one_k_point_ev": 1.588, "largest_force_left_ev_angstrom": 0.8, "structure_from_learned_potential": {"lattice_angstrom": [[9.228, 5.328, 0.0], [-9.228, 5.328, 0.0], [0.0, 0.0, 47.597]], "sites_fractional": [["Si", 0.9983, 0.4983, 0.5759], ["Si", 0.1684, 0.8311, 0.5772], ["Si", 0.0048, 0.0005, 0.5761], ["Si", 0.1642, 0.3316, 0.5768], ["Si", 0.3403, 0.6688, 0.5769], ["Si", 0.3321, 0.1668, 0.5758], ["Si", 0.5005, 0.5002, 0.5769], ["Si", 0.676, 0.84, 0.5758], ["Si", 0.5045, 0.0051, 0.5779], ["Si", 0.6683, 0.341, 0.575], ["Si", 0.8395, 0.6711, 0.5759], ["Si", 0.8335, 0.1722, 0.5751], ["C", 0.1702, 0.6663, 0.5636], ["C", 0.3353, 0.9998, 0.5639], ["C", 0.1681, 0.1686, 0.5624], ["C", 0.3337, 0.4996, 0.5637], ["C", 0.5047, 0.8379, 0.5638], ["C", 0.4988, 0.3344, 0.5626], ["C", 0.6683, 0.6678, 0.5633], ["C", 0.8392, 0.0059, 0.5624], ["C", 0.666, 0.1702, 0.5628], ["C", 0.8359, 0.5033, 0.5619], ["C", 0.0054, 0.8353, 0.5626], ["C", 0.0015, 0.3346, 0.5623], ["Si", 0.1673, 0.6667, 0.5235], ["Si", 0.3337, 0.9998, 0.5236], ["Si", 0.1666, 0.1671, 0.523], ["Si", 0.3332, 0.4997, 0.5235], ["Si", 0.5005, 0.8344, 0.5235], ["Si", 0.4995, 0.3337, 0.523], ["Si", 0.6667, 0.6666, 0.5234], ["Si", 0.8345, 0.0011, 0.523], ["Si", 0.666, 0.1669, 0.5231], ["Si", 0.8339, 0.5007, 0.5227], ["Si", 0.0012, 0.8336, 0.5231], ["Si", 0.0005, 0.3335, 0.5229], ["C", 0.1667, 0.5, 0.5097], ["C", 0.3333, 0.8333, 0.5097], ["C", 0.1667, 1.0, 0.5097], ["C", 0.3333, 0.3333, 0.5097], ["C", 0.5, 0.6667, 0.5097], ["C", 0.5, 0.1667, 0.5097], ["C", 0.6667, 0.5, 0.5097], ["C", 0.8333, 0.8333, 0.5097], ["C", 0.6667, 1.0, 0.5097], ["C", 0.8333, 0.3333, 0.5097], ["C", 0.0, 0.6667, 0.5097], ["C", 0.0, 0.1667, 0.5097], ["Si", 0.1667, 0.5, 0.47], ["Si", 0.3333, 0.8333, 0.47], ["Si", 0.1667, 1.0, 0.47], ["Si", 0.3333, 0.3333, 0.47], ["Si", 0.5, 0.6667, 0.47], ["Si", 0.5, 0.1667, 0.47], ["Si", 0.6667, 0.5, 0.47], ["Si", 0.8333, 0.8333, 0.47], ["Si", 0.6667, 1.0, 0.47], ["Si", 0.8333, 0.3333, 0.47], ["Si", 0.0, 0.6667, 0.47], ["Si", 0.0, 0.1667, 0.47], ["C", 0.1667, 0.6667, 0.4567], ["C", 0.3333, 0.0, 0.4567], ["C", 0.1667, 0.1667, 0.4567], ["C", 0.3333, 0.5, 0.4567], ["C", 0.5, 0.8333, 0.4567], ["C", 0.5, 0.3333, 0.4567], ["C", 0.6667, 0.6667, 0.4567], ["C", 0.8333, 0.0, 0.4567], ["C", 0.6667, 0.1667, 0.4567], ["C", 0.8333, 0.5, 0.4567], ["C", 0.0, 0.8333, 0.4567], ["C", 0.0, 0.3333, 0.4567], ["Si", 0.1667, 0.6667, 0.417], ["Si", 0.3333, 0.0, 0.417], ["Si", 0.1667, 0.1667, 0.417], ["Si", 0.3333, 0.5, 0.417], ["Si", 0.5, 0.8333, 0.417], ["Si", 0.5, 0.3333, 0.417], ["Si", 0.6667, 0.6667, 0.417], ["Si", 0.8333, 0.0, 0.417], ["Si", 0.6667, 0.1667, 0.417], ["Si", 0.8333, 0.5, 0.417], ["Si", 0.0, 0.8333, 0.417], ["Si", 0.0, 0.3333, 0.417], ["C", 1.0, 0.5, 0.4039], ["C", 0.1667, 0.8333, 0.4039], ["C", 0.0, 0.0, 0.4039], ["C", 0.1667, 0.3333, 0.4039], ["C", 0.3333, 0.6667, 0.4039], ["C", 0.3333, 0.1667, 0.4039], ["C", 0.5, 0.5, 0.4039], ["C", 0.6667, 0.8333, 0.4039], ["C", 0.5, 1.0, 0.4039], ["C", 0.6667, 0.3333, 0.4039], ["C", 0.8333, 0.6667, 0.4039], ["C", 0.8333, 0.1667, 0.4039], ["Si", 1.0, 0.5, 0.3642], ["Si", 0.1667, 0.8333, 0.3642], ["Si", 0.0, 0.0, 0.3642], ["Si", 0.1667, 0.3333, 0.3642], ["Si", 0.3333, 0.6667, 0.3642], ["Si", 0.3333, 0.1667, 0.3642], ["Si", 0.5, 0.5, 0.3642], ["Si", 0.6667, 0.8333, 0.3642], ["Si", 0.5, 1.0, 0.3642], ["Si", 0.6667, 0.3333, 0.3642], ["Si", 0.8333, 0.6667, 0.3642], ["Si", 0.8333, 0.1667, 0.3642], ["C", 0.1667, 0.6667, 0.3509], ["C", 0.3333, 0.0, 0.3509], ["C", 0.1667, 0.1667, 0.3509], ["C", 0.3333, 0.5, 0.3509], ["C", 0.5, 0.8333, 0.3509], ["C", 0.5, 0.3333, 0.3509], ["C", 0.6667, 0.6667, 0.3509], ["C", 0.8333, 0.0, 0.3509], ["C", 0.6667, 0.1667, 0.3509], ["C", 0.8333, 0.5, 0.3509], ["C", 0.0, 0.8333, 0.3509], ["C", 0.0, 0.3333, 0.3509], ["H", 0.1667, 0.6667, 0.3284], ["H", 0.3333, 0.0, 0.3284], ["H", 0.1667, 0.1667, 0.3284], ["H", 0.3333, 0.5, 0.3284], ["H", 0.5, 0.8333, 0.3284], ["H", 0.5, 0.3333, 0.3284], ["H", 0.6667, 0.6667, 0.3284], ["H", 0.8333, 0.0, 0.3284], ["H", 0.6667, 0.1667, 0.3284], ["H", 0.8333, 0.5, 0.3284], ["H", 0.0, 0.8333, 0.3284], ["H", 0.0, 0.3333, 0.3284], ["Si", 0.0003, 0.5039, 0.0008], ["Si", 0.166, 0.8333, 0.9994], ["Si", 0.0003, 0.0021, 0.9999], ["Si", 0.1676, 0.3374, 0.9998], ["Si", 0.3296, 0.6665, 0.9993], ["Si", 0.334, 0.1678, 0.9992], ["Si", 0.4999, 0.5045, 0.9977], ["Si", 0.6681, 0.8345, 0.0006], ["Si", 0.5025, 0.0022, 0.9999], ["Si", 0.668, 0.3331, 0.9985], ["Si", 0.8294, 0.6662, 0.002], ["Si", 0.8353, 0.1675, 0.9992], ["C", 0.1664, 0.6688, 0.0136], ["C", 0.3339, 0.0014, 0.0129], ["C", 0.1677, 0.169, 0.0125], ["C", 0.3335, 0.5018, 0.0129], ["C", 0.4991, 0.8336, 0.0126], ["C", 0.501, 0.3359, 0.0112], ["C", 0.6637, 0.6668, 0.014], ["C", 0.8347, 0.0016, 0.0134], ["C", 0.6683, 0.1684, 0.0129], ["C", 0.8314, 0.4992, 0.0136], ["C", 0.9999, 0.8349, 0.013], ["C", 0.0005, 0.3357, 0.0129], ["Si", 0.1669, 0.6672, 0.0529], ["Si", 0.3335, 0.0003, 0.0526], ["Si", 0.167, 0.1672, 0.0526], ["Si", 0.3336, 0.5005, 0.0525], ["Si", 0.4997, 0.8332, 0.0526], ["Si", 0.5003, 0.334, 0.0519], ["Si", 0.6654, 0.6663, 0.0531], ["Si", 0.8337, 0.0003, 0.0529], ["Si", 0.6671, 0.1671, 0.0526], ["Si", 0.8326, 0.4992, 0.053], ["Si", 0.0003, 0.8339, 0.0528], ["Si", 0.0002, 0.3337, 0.0527], ["C", 0.1667, 0.5, 0.066], ["C", 0.3333, 0.8333, 0.066], ["C", 0.1667, 1.0, 0.066], ["C", 0.3333, 0.3333, 0.066], ["C", 0.5, 0.6667, 0.066], ["C", 0.5, 0.1667, 0.066], ["C", 0.6667, 0.5, 0.066], ["C", 0.8333, 0.8333, 0.066], ["C", 0.6667, 1.0, 0.066], ["C", 0.8333, 0.3333, 0.066], ["C", 0.0, 0.6667, 0.066], ["C", 0.0, 0.1667, 0.066], ["Si", 0.1667, 0.5, 0.1058], ["Si", 0.3333, 0.8333, 0.1058], ["Si", 0.1667, 1.0, 0.1058], ["Si", 0.3333, 0.3333, 0.1058], ["Si", 0.5, 0.6667, 0.1058], ["Si", 0.5, 0.1667, 0.1058], ["Si", 0.6667, 0.5, 0.1058], ["Si", 0.8333, 0.8333, 0.1058], ["Si", 0.6667, 1.0, 0.1058], ["Si", 0.8333, 0.3333, 0.1058], ["Si", 0.0, 0.6667, 0.1058], ["Si", 0.0, 0.1667, 0.1058], ["C", 0.1667, 0.6667, 0.119], ["C", 0.3333, 0.0, 0.119], ["C", 0.1667, 0.1667, 0.119], ["C", 0.3333, 0.5, 0.119], ["C", 0.5, 0.8333, 0.119], ["C", 0.5, 0.3333, 0.119], ["C", 0.6667, 0.6667, 0.119], ["C", 0.8333, 0.0, 0.119], ["C", 0.6667, 0.1667, 0.119], ["C", 0.8333, 0.5, 0.119], ["C", 0.0, 0.8333, 0.119], ["C", 0.0, 0.3333, 0.119], ["Si", 0.1667, 0.6667, 0.1587], ["Si", 0.3333, 0.0, 0.1587], ["Si", 0.1667, 0.1667, 0.1587], ["Si", 0.3333, 0.5, 0.1587], ["Si", 0.5, 0.8333, 0.1587], ["Si", 0.5, 0.3333, 0.1587], ["Si", 0.6667, 0.6667, 0.1587], ["Si", 0.8333, 0.0, 0.1587], ["Si", 0.6667, 0.1667, 0.1587], ["Si", 0.8333, 0.5, 0.1587], ["Si", 0.0, 0.8333, 0.1587], ["Si", 0.0, 0.3333, 0.1587], ["C", 1.0, 0.5, 0.1718], ["C", 0.1667, 0.8333, 0.1718], ["C", 0.0, 0.0, 0.1718], ["C", 0.1667, 0.3333, 0.1718], ["C", 0.3333, 0.6667, 0.1718], ["C", 0.3333, 0.1667, 0.1718], ["C", 0.5, 0.5, 0.1718], ["C", 0.6667, 0.8333, 0.1718], ["C", 0.5, 1.0, 0.1718], ["C", 0.6667, 0.3333, 0.1718], ["C", 0.8333, 0.6667, 0.1718], ["C", 0.8333, 0.1667, 0.1718], ["Si", 1.0, 0.5, 0.2116], ["Si", 0.1667, 0.8333, 0.2116], ["Si", 0.0, 0.0, 0.2116], ["Si", 0.1667, 0.3333, 0.2116], ["Si", 0.3333, 0.6667, 0.2116], ["Si", 0.3333, 0.1667, 0.2116], ["Si", 0.5, 0.5, 0.2116], ["Si", 0.6667, 0.8333, 0.2116], ["Si", 0.5, 1.0, 0.2116], ["Si", 0.6667, 0.3333, 0.2116], ["Si", 0.8333, 0.6667, 0.2116], ["Si", 0.8333, 0.1667, 0.2116], ["C", 0.1667, 0.6667, 0.2248], ["C", 0.3333, 0.0, 0.2248], ["C", 0.1667, 0.1667, 0.2248], ["C", 0.3333, 0.5, 0.2248], ["C", 0.5, 0.8333, 0.2248], ["C", 0.5, 0.3333, 0.2248], ["C", 0.6667, 0.6667, 0.2248], ["C", 0.8333, 0.0, 0.2248], ["C", 0.6667, 0.1667, 0.2248], ["C", 0.8333, 0.5, 0.2248], ["C", 0.0, 0.8333, 0.2248], ["C", 0.0, 0.3333, 0.2248], ["H", 0.1667, 0.6667, 0.2473], ["H", 0.3333, 0.0, 0.2473], ["H", 0.1667, 0.1667, 0.2473], ["H", 0.3333, 0.5, 0.2473], ["H", 0.5, 0.8333, 0.2473], ["H", 0.5, 0.3333, 0.2473], ["H", 0.6667, 0.6667, 0.2473], ["H", 0.8333, 0.0, 0.2473], ["H", 0.6667, 0.1667, 0.2473], ["H", 0.8333, 0.5, 0.2473], ["H", 0.0, 0.8333, 0.2473], ["H", 0.0, 0.3333, 0.2473], ["O", 0.4793, 0.2216, 0.6576], ["Y", 0.6892, 0.2442, 0.828], ["Y", 0.4931, 0.6851, 0.938], ["O", 0.6807, 0.334, 0.9636], ["Y", 0.3806, 0.348, 0.8248], ["O", 0.6954, 0.8575, 0.6096], ["O", 0.3124, 0.8399, 0.7504], ["O", 0.632, 0.6929, 0.6637], ["O", 0.0445, 0.74, 0.7141], ["Y", 0.3695, 0.095, 0.878], ["O", 0.585, 0.8689, 0.7642], ["O", 0.0014, 0.5155, 0.9665], ["O", 0.6699, 0.3599, 0.609], ["O", 0.9414, 0.3149, 0.7168], ["Y", 0.046, 0.7747, 0.8817], ["Y", 0.7152, 0.6604, 0.8225], ["O", 0.3159, 0.5954, 0.9075], ["Y", 0.3238, 0.9998, 0.6408], ["O", 0.3564, 0.8232, 0.6596], ["O", 0.7805, 0.4381, 0.6668], ["O", 0.1544, 0.3193, 0.6117], ["Y", 0.9121, 0.5004, 0.7039], ["O", 0.8153, 0.871, 0.8037], ["Y", 0.0708, 0.747, 0.762], ["Y", 0.1844, 0.3864, 0.7034], ["O", 0.8278, 0.1861, 0.6095], ["O", 0.6747, 0.8316, 0.9664], ["O", 0.9766, 0.0661, 0.8557], ["O", 0.2409, 0.4081, 0.8478], ["Sc", 0.8053, 0.9216, 0.764], ["O", 0.225, 0.1842, 0.7217], ["Y", 0.3299, 0.6208, 0.8637], ["O", 0.8485, 0.6772, 0.6097], ["O", 0.1954, 0.0112, 0.9118], ["O", 0.5275, 0.5001, 0.7925], ["Y", 0.1126, 0.4583, 0.933], ["Sc", 0.5172, 0.0107, 0.7584], ["O", 0.7335, 0.0581, 0.663], ["O", 0.7453, 0.125, 0.8602], ["O", 0.5992, 0.1925, 0.7836], ["O", 0.5002, 0.5199, 0.9637], ["Y", 0.0537, 0.9583, 0.7085], ["Y", 0.8446, 0.8266, 0.9386], ["O", 0.8984, 0.682, 0.916], ["Y", 0.5647, 0.614, 0.7048], ["O", 0.8771, 0.7726, 0.8563], ["Y", 0.4363, 0.2308, 0.7017], ["Y", 0.1575, 0.172, 0.9365], ["O", 0.3945, 0.4152, 0.6837], ["O", 0.9165, 0.1339, 0.7634], ["O", 0.5981, 0.4409, 0.7258], ["Y", 0.1465, 0.1783, 0.7633], ["Y", 0.9789, 0.3668, 0.7683], ["O", 0.4996, 0.2622, 0.8477], ["Y", 0.3536, 0.6498, 0.7636], ["Sc", 0.3308, 0.992, 0.9435], ["O", 0.1666, 0.3387, 0.9651], ["Y", 0.9448, 0.1137, 0.6354], ["O", 0.3806, 0.6407, 0.7183], ["Y", 0.7729, 0.0899, 0.708], ["Y", 0.6914, 0.2322, 0.6404], ["O", 0.8855, 0.5056, 0.7538], ["Y", 0.6966, 0.1688, 0.9343], ["Y", 0.2733, 0.7886, 0.7019], ["O", 0.8198, 0.6599, 0.968], ["O", 0.4813, 0.056, 0.9109], ["O", 0.507, 0.0113, 0.9654], ["O", 0.8756, 0.3795, 0.9179], ["O", 0.9931, 0.4909, 0.6098], ["O", 0.1012, 0.2086, 0.6696], ["O", 0.4948, 0.49, 0.6119], ["O", 0.3228, 0.1617, 0.6103], ["O", 0.0017, 0.0053, 0.9649], ["Y", 0.044, 0.9579, 0.8247], ["O", 0.8374, 0.1643, 0.9653], ["O", 0.5123, 0.0162, 0.6134], ["Y", 0.6953, 0.5503, 0.6381], ["O", 0.2036, 0.9396, 0.8528], ["O", 0.0006, 0.7546, 0.8034], ["O", 0.6932, 0.8404, 0.909], ["O", 0.0116, 0.0004, 0.6101], ["Y", 0.1623, 0.6296, 0.6359], ["Y", 0.554, 0.8289, 0.6418], ["O", 0.1955, 0.4063, 0.7538], ["O", 0.1719, 0.8367, 0.9653], ["O", 0.1256, 0.5602, 0.6826], ["O", 0.5745, 0.0986, 0.7208], ["O", 0.1464, 0.5985, 0.785], ["O", 0.3534, 0.6714, 0.6117], ["O", 0.9276, 0.3388, 0.8172], ["O", 0.5569, 0.7055, 0.8474], ["O", 0.2561, 0.9879, 0.6872], ["O", 0.3267, 0.159, 0.9642], ["Sc", 0.8453, 0.5158, 0.9424], ["O", 0.3189, 0.6593, 0.9651], ["Y", 0.3223, 0.3215, 0.6396], ["Y", 0.0053, 0.5735, 0.8221], ["Y", 0.0007, 0.2681, 0.8623], ["O", 0.1751, 0.8219, 0.6121], ["O", 0.0284, 0.9377, 0.7548], ["O", 0.1155, 0.6229, 0.8627], ["O", 0.0818, 0.2734, 0.9069], ["Y", 0.6581, 0.4167, 0.7693], ["Y", 0.7446, 0.9119, 0.8656], ["O", 0.2192, 0.1626, 0.8041], ["O", 0.7607, 0.4738, 0.8154], ["O", 0.807, 0.9052, 0.718]]}, "structure_after_r2scan": {"lattice_angstrom": [[9.228, 5.328, 0.0], [-9.228, 5.328, 0.0], [0.0, 0.0, 47.597]], "sites_fractional": [["Si", 0.9963, 0.4961, 0.5753], ["Si", 0.1669, 0.8279, 0.5766], ["Si", 0.0072, 0.9995, 0.5757], ["Si", 0.1642, 0.331, 0.5766], ["Si", 0.3387, 0.6657, 0.576], ["Si", 0.3326, 0.1648, 0.5747], ["Si", 0.5014, 0.4996, 0.5753], ["Si", 0.6774, 0.8396, 0.5759], ["Si", 0.5036, 0.0024, 0.5771], ["Si", 0.6678, 0.3386, 0.5744], ["Si", 0.8391, 0.6699, 0.5755], ["Si", 0.8347, 0.1707, 0.5752], ["C", 0.169, 0.6639, 0.5632], ["C", 0.3345, 0.9973, 0.5635], ["C", 0.1686, 0.1681, 0.5622], ["C", 0.3337, 0.4981, 0.5631], ["C", 0.505, 0.8358, 0.5639], ["C", 0.4992, 0.3329, 0.562], ["C", 0.6691, 0.6682, 0.5631], ["C", 0.8402, 0.0047, 0.5626], ["C", 0.6668, 0.1685, 0.5629], ["C", 0.8347, 0.5021, 0.5616], ["C", 0.0048, 0.8335, 0.5623], ["C", 0.0012, 0.3333, 0.5622], ["Si", 0.1669, 0.6661, 0.5232], ["Si", 0.3334, 0.9991, 0.5233], ["Si", 0.1666, 0.1671, 0.5228], ["Si", 0.3329, 0.4991, 0.5231], ["Si", 0.5008, 0.834, 0.5234], ["Si", 0.4996, 0.3333, 0.5226], ["Si", 0.6669, 0.6668, 0.5231], ["Si", 0.8349, 0.0011, 0.523], ["Si", 0.6663, 0.1667, 0.523], ["Si", 0.8337, 0.5005, 0.5226], ["Si", 0.0011, 0.8333, 0.5229], ["Si", 0.0004, 0.3331, 0.5228], ["C", 0.1667, 0.5, 0.5097], ["C", 0.3333, 0.8333, 0.5097], ["C", 0.1667, 1.0, 0.5097], ["C", 0.3333, 0.3333, 0.5097], ["C", 0.5, 0.6667, 0.5097], ["C", 0.5, 0.1667, 0.5097], ["C", 0.6667, 0.5, 0.5097], ["C", 0.8333, 0.8333, 0.5097], ["C", 0.6667, 1.0, 0.5097], ["C", 0.8333, 0.3333, 0.5097], ["C", 0.0, 0.6667, 0.5097], ["C", 0.0, 0.1667, 0.5097], ["Si", 0.1667, 0.5, 0.47], ["Si", 0.3333, 0.8333, 0.47], ["Si", 0.1667, 1.0, 0.47], ["Si", 0.3333, 0.3333, 0.47], ["Si", 0.5, 0.6667, 0.47], ["Si", 0.5, 0.1667, 0.47], ["Si", 0.6667, 0.5, 0.47], ["Si", 0.8333, 0.8333, 0.47], ["Si", 0.6667, 1.0, 0.47], ["Si", 0.8333, 0.3333, 0.47], ["Si", 0.0, 0.6667, 0.47], ["Si", 0.0, 0.1667, 0.47], ["C", 0.1667, 0.6667, 0.4567], ["C", 0.3333, 0.0, 0.4567], ["C", 0.1667, 0.1667, 0.4567], ["C", 0.3333, 0.5, 0.4567], ["C", 0.5, 0.8333, 0.4567], ["C", 0.5, 0.3333, 0.4567], ["C", 0.6667, 0.6667, 0.4567], ["C", 0.8333, 0.0, 0.4567], ["C", 0.6667, 0.1667, 0.4567], ["C", 0.8333, 0.5, 0.4567], ["C", 0.0, 0.8333, 0.4567], ["C", 0.0, 0.3333, 0.4567], ["Si", 0.1667, 0.6667, 0.417], ["Si", 0.3333, 0.0, 0.417], ["Si", 0.1667, 0.1667, 0.417], ["Si", 0.3333, 0.5, 0.417], ["Si", 0.5, 0.8333, 0.417], ["Si", 0.5, 0.3333, 0.417], ["Si", 0.6667, 0.6667, 0.417], ["Si", 0.8333, 0.0, 0.417], ["Si", 0.6667, 0.1667, 0.417], ["Si", 0.8333, 0.5, 0.417], ["Si", 0.0, 0.8333, 0.417], ["Si", 0.0, 0.3333, 0.417], ["C", 1.0, 0.5, 0.4039], ["C", 0.1667, 0.8333, 0.4039], ["C", 0.0, 0.0, 0.4039], ["C", 0.1667, 0.3333, 0.4039], ["C", 0.3333, 0.6667, 0.4039], ["C", 0.3333, 0.1667, 0.4039], ["C", 0.5, 0.5, 0.4039], ["C", 0.6667, 0.8333, 0.4039], ["C", 0.5, 1.0, 0.4039], ["C", 0.6667, 0.3333, 0.4039], ["C", 0.8333, 0.6667, 0.4039], ["C", 0.8333, 0.1667, 0.4039], ["Si", 1.0, 0.5, 0.3642], ["Si", 0.1667, 0.8333, 0.3642], ["Si", 0.0, 0.0, 0.3642], ["Si", 0.1667, 0.3333, 0.3642], ["Si", 0.3333, 0.6667, 0.3642], ["Si", 0.3333, 0.1667, 0.3642], ["Si", 0.5, 0.5, 0.3642], ["Si", 0.6667, 0.8333, 0.3642], ["Si", 0.5, 1.0, 0.3642], ["Si", 0.6667, 0.3333, 0.3642], ["Si", 0.8333, 0.6667, 0.3642], ["Si", 0.8333, 0.1667, 0.3642], ["C", 0.1667, 0.6667, 0.3509], ["C", 0.3333, 0.0, 0.3509], ["C", 0.1667, 0.1667, 0.3509], ["C", 0.3333, 0.5, 0.3509], ["C", 0.5, 0.8333, 0.3509], ["C", 0.5, 0.3333, 0.3509], ["C", 0.6667, 0.6667, 0.3509], ["C", 0.8333, 0.0, 0.3509], ["C", 0.6667, 0.1667, 0.3509], ["C", 0.8333, 0.5, 0.3509], ["C", 0.0, 0.8333, 0.3509], ["C", 0.0, 0.3333, 0.3509], ["H", 0.1667, 0.6667, 0.3284], ["H", 0.3333, 0.0, 0.3284], ["H", 0.1667, 0.1667, 0.3284], ["H", 0.3333, 0.5, 0.3284], ["H", 0.5, 0.8333, 0.3284], ["H", 0.5, 0.3333, 0.3284], ["H", 0.6667, 0.6667, 0.3284], ["H", 0.8333, 0.0, 0.3284], ["H", 0.6667, 0.1667, 0.3284], ["H", 0.8333, 0.5, 0.3284], ["H", 0.0, 0.8333, 0.3284], ["H", 0.0, 0.3333, 0.3284], ["Si", 0.9996, 0.5048, 0.001], ["Si", 0.1655, 0.8339, 0.9995], ["Si", 0.9998, 0.002, 0.0], ["Si", 0.1675, 0.3386, 0.0001], ["Si", 0.3287, 0.6677, 0.9999], ["Si", 0.3338, 0.1686, 0.9999], ["Si", 0.4993, 0.5041, 0.9981], ["Si", 0.6658, 0.8342, 0.0005], ["Si", 0.5023, 0.0032, 0.0005], ["Si", 0.6662, 0.3337, 0.9993], ["Si", 0.8299, 0.6687, 0.0023], ["Si", 0.8357, 0.1691, 0.9991], ["C", 0.1653, 0.6692, 0.0137], ["C", 0.3335, 0.0018, 0.013], ["C", 0.1667, 0.1695, 0.0125], ["C", 0.3335, 0.5026, 0.0129], ["C", 0.4987, 0.8345, 0.0128], ["C", 0.5004, 0.3363, 0.0117], ["C", 0.6635, 0.6675, 0.014], ["C", 0.8336, 0.0019, 0.0129], ["C", 0.6689, 0.1694, 0.0129], ["C", 0.831, 0.5006, 0.0135], ["C", 0.0001, 0.836, 0.0132], ["C", 0.0003, 0.3365, 0.0129], ["Si", 0.1666, 0.6672, 0.053], ["Si", 0.3333, 0.0001, 0.0527], ["Si", 0.1666, 0.1671, 0.0526], ["Si", 0.3336, 0.5005, 0.0526], ["Si", 0.4995, 0.8332, 0.0527], ["Si", 0.5002, 0.3341, 0.0522], ["Si", 0.6653, 0.6663, 0.0531], ["Si", 0.8333, 0.0003, 0.0527], ["Si", 0.6673, 0.1673, 0.0527], ["Si", 0.8325, 0.4995, 0.0531], ["Si", 0.0003, 0.8341, 0.0529], ["Si", 0.0, 0.3338, 0.0527], ["C", 0.1667, 0.5, 0.066], ["C", 0.3333, 0.8333, 0.066], ["C", 0.1667, 1.0, 0.066], ["C", 0.3333, 0.3333, 0.066], ["C", 0.5, 0.6667, 0.066], ["C", 0.5, 0.1667, 0.066], ["C", 0.6667, 0.5, 0.066], ["C", 0.8333, 0.8333, 0.066], ["C", 0.6667, 1.0, 0.066], ["C", 0.8333, 0.3333, 0.066], ["C", 0.0, 0.6667, 0.066], ["C", 0.0, 0.1667, 0.066], ["Si", 0.1667, 0.5, 0.1058], ["Si", 0.3333, 0.8333, 0.1058], ["Si", 0.1667, 1.0, 0.1058], ["Si", 0.3333, 0.3333, 0.1058], ["Si", 0.5, 0.6667, 0.1058], ["Si", 0.5, 0.1667, 0.1058], ["Si", 0.6667, 0.5, 0.1058], ["Si", 0.8333, 0.8333, 0.1058], ["Si", 0.6667, 1.0, 0.1058], ["Si", 0.8333, 0.3333, 0.1058], ["Si", 0.0, 0.6667, 0.1058], ["Si", 0.0, 0.1667, 0.1058], ["C", 0.1667, 0.6667, 0.119], ["C", 0.3333, 0.0, 0.119], ["C", 0.1667, 0.1667, 0.119], ["C", 0.3333, 0.5, 0.119], ["C", 0.5, 0.8333, 0.119], ["C", 0.5, 0.3333, 0.119], ["C", 0.6667, 0.6667, 0.119], ["C", 0.8333, 0.0, 0.119], ["C", 0.6667, 0.1667, 0.119], ["C", 0.8333, 0.5, 0.119], ["C", 0.0, 0.8333, 0.119], ["C", 0.0, 0.3333, 0.119], ["Si", 0.1667, 0.6667, 0.1587], ["Si", 0.3333, 0.0, 0.1587], ["Si", 0.1667, 0.1667, 0.1587], ["Si", 0.3333, 0.5, 0.1587], ["Si", 0.5, 0.8333, 0.1587], ["Si", 0.5, 0.3333, 0.1587], ["Si", 0.6667, 0.6667, 0.1587], ["Si", 0.8333, 0.0, 0.1587], ["Si", 0.6667, 0.1667, 0.1587], ["Si", 0.8333, 0.5, 0.1587], ["Si", 0.0, 0.8333, 0.1587], ["Si", 0.0, 0.3333, 0.1587], ["C", 1.0, 0.5, 0.1718], ["C", 0.1667, 0.8333, 0.1718], ["C", 0.0, 0.0, 0.1718], ["C", 0.1667, 0.3333, 0.1718], ["C", 0.3333, 0.6667, 0.1718], ["C", 0.3333, 0.1667, 0.1718], ["C", 0.5, 0.5, 0.1718], ["C", 0.6667, 0.8333, 0.1718], ["C", 0.5, 1.0, 0.1718], ["C", 0.6667, 0.3333, 0.1718], ["C", 0.8333, 0.6667, 0.1718], ["C", 0.8333, 0.1667, 0.1718], ["Si", 1.0, 0.5, 0.2116], ["Si", 0.1667, 0.8333, 0.2116], ["Si", 0.0, 0.0, 0.2116], ["Si", 0.1667, 0.3333, 0.2116], ["Si", 0.3333, 0.6667, 0.2116], ["Si", 0.3333, 0.1667, 0.2116], ["Si", 0.5, 0.5, 0.2116], ["Si", 0.6667, 0.8333, 0.2116], ["Si", 0.5, 1.0, 0.2116], ["Si", 0.6667, 0.3333, 0.2116], ["Si", 0.8333, 0.6667, 0.2116], ["Si", 0.8333, 0.1667, 0.2116], ["C", 0.1667, 0.6667, 0.2248], ["C", 0.3333, 0.0, 0.2248], ["C", 0.1667, 0.1667, 0.2248], ["C", 0.3333, 0.5, 0.2248], ["C", 0.5, 0.8333, 0.2248], ["C", 0.5, 0.3333, 0.2248], ["C", 0.6667, 0.6667, 0.2248], ["C", 0.8333, 0.0, 0.2248], ["C", 0.6667, 0.1667, 0.2248], ["C", 0.8333, 0.5, 0.2248], ["C", 0.0, 0.8333, 0.2248], ["C", 0.0, 0.3333, 0.2248], ["H", 0.1667, 0.6667, 0.2473], ["H", 0.3333, 0.0, 0.2473], ["H", 0.1667, 0.1667, 0.2473], ["H", 0.3333, 0.5, 0.2473], ["H", 0.5, 0.8333, 0.2473], ["H", 0.5, 0.3333, 0.2473], ["H", 0.6667, 0.6667, 0.2473], ["H", 0.8333, 0.0, 0.2473], ["H", 0.6667, 0.1667, 0.2473], ["H", 0.8333, 0.5, 0.2473], ["H", 0.0, 0.8333, 0.2473], ["H", 0.0, 0.3333, 0.2473], ["O", 0.4779, 0.2159, 0.6565], ["Y", 0.6665, 0.2229, 0.8246], ["Y", 0.479, 0.6744, 0.9389], ["O", 0.6757, 0.3345, 0.964], ["Y", 0.342, 0.2963, 0.8224], ["O", 0.7013, 0.8611, 0.6101], ["O", 0.2903, 0.8124, 0.7488], ["O", 0.6091, 0.6669, 0.662], ["O", 0.0384, 0.7237, 0.7094], ["Y", 0.3592, 0.0629, 0.8784], ["O", 0.5481, 0.8228, 0.7678], ["O", 0.9955, 0.5137, 0.9664], ["O", 0.6656, 0.3527, 0.6086], ["O", 0.9173, 0.2939, 0.7154], ["Y", 0.0121, 0.7007, 0.8805], ["Y", 0.6707, 0.6198, 0.8228], ["O", 0.2934, 0.5726, 0.9079], ["Y", 0.3211, 0.9921, 0.6389], ["O", 0.3464, 0.8099, 0.6587], ["O", 0.777, 0.4272, 0.6648], ["O", 0.1591, 0.3242, 0.6117], ["Y", 0.9042, 0.4844, 0.7015], ["O", 0.7972, 0.8101, 0.7995], ["Y", 0.0504, 0.7263, 0.7581], ["Y", 0.1566, 0.3556, 0.7033], ["O", 0.8298, 0.1792, 0.6099], ["O", 0.6663, 0.8285, 0.9661], ["O", 0.9231, 0.0146, 0.8556], ["O", 0.2165, 0.3591, 0.8482], ["Sc", 0.7667, 0.8743, 0.7613], ["O", 0.2102, 0.1582, 0.7225], ["Y", 0.3003, 0.5725, 0.8642], ["O", 0.8469, 0.6766, 0.6095], ["O", 0.2249, 0.0447, 0.9133], ["O", 0.4903, 0.4602, 0.7922], ["Y", 0.0884, 0.4374, 0.9335], ["Sc", 0.4969, 0.9736, 0.7575], ["O", 0.7065, 0.0314, 0.6616], ["O", 0.7181, 0.1107, 0.8584], ["O", 0.5776, 0.168, 0.7803], ["O", 0.4981, 0.5163, 0.9638], ["Y", 0.0503, 0.9506, 0.7028], ["Y", 0.8361, 0.8292, 0.9388], ["O", 0.8842, 0.6801, 0.9157], ["Y", 0.5478, 0.6039, 0.704], ["O", 0.8655, 0.6939, 0.8497], ["Y", 0.4154, 0.2212, 0.6993], ["Y", 0.1599, 0.1735, 0.9377], ["O", 0.3557, 0.3821, 0.6813], ["O", 0.8716, 0.0894, 0.7578], ["O", 0.5705, 0.4227, 0.724], ["Y", 0.1028, 0.1324, 0.7619], ["Y", 0.9444, 0.3333, 0.765], ["O", 0.4715, 0.2254, 0.845], ["Y", 0.3229, 0.6131, 0.7627], ["Sc", 0.3309, 0.9936, 0.9446], ["O", 0.166, 0.3408, 0.9652], ["Y", 0.9086, 0.0675, 0.6352], ["O", 0.3523, 0.6095, 0.7179], ["Y", 0.7636, 0.0583, 0.7061], ["Y", 0.686, 0.2201, 0.6392], ["O", 0.8599, 0.4859, 0.7508], ["Y", 0.6889, 0.1687, 0.936], ["Y", 0.2665, 0.7717, 0.7007], ["O", 0.8223, 0.6675, 0.9681], ["O", 0.4798, 0.0347, 0.9108], ["O", 0.5085, 0.0155, 0.9659], ["O", 0.8654, 0.387, 0.9169], ["O", 0.9853, 0.4861, 0.6092], ["O", 0.0259, 0.1306, 0.6771], ["O", 0.4992, 0.4914, 0.6104], ["O", 0.3257, 0.1585, 0.6092], ["O", 0.0006, 0.004, 0.9647], ["Y", 0.0159, 0.9091, 0.827], ["O", 0.8413, 0.1724, 0.9647], ["O", 0.5094, 0.0095, 0.6127], ["Y", 0.6951, 0.5402, 0.6368], ["O", 0.17, 0.8947, 0.8588], ["O", 0.0477, 0.7615, 0.8011], ["O", 0.6725, 0.825, 0.9089], ["O", 0.0193, 0.9995, 0.6098], ["Y", 0.1559, 0.6158, 0.635], ["Y", 0.5389, 0.8115, 0.6403], ["O", 0.1598, 0.3635, 0.7521], ["O", 0.1698, 0.8383, 0.9652], ["O", 0.1162, 0.5358, 0.681], ["O", 0.5583, 0.0424, 0.7196], ["O", 0.1128, 0.5589, 0.7804], ["O", 0.3489, 0.6639, 0.6109], ["O", 0.8988, 0.3098, 0.8129], ["O", 0.5285, 0.6849, 0.8478], ["O", 0.2494, 0.9806, 0.6846], ["O", 0.3279, 0.1612, 0.9651], ["Sc", 0.8362, 0.5173, 0.9439], ["O", 0.3172, 0.6633, 0.9656], ["Y", 0.331, 0.3255, 0.6355], ["Y", 0.9798, 0.5506, 0.8183], ["Y", 0.9763, 0.2337, 0.862], ["O", 0.1718, 0.8142, 0.6114], ["O", 0.9889, 0.9026, 0.7486], ["O", 0.0866, 0.5609, 0.8586], ["O", 0.0517, 0.2489, 0.9064], ["Y", 0.6325, 0.3923, 0.7668], ["Y", 0.6956, 0.897, 0.8669], ["O", 0.1713, 0.114, 0.8031], ["O", 0.7372, 0.4515, 0.8105], ["O", 0.7294, 0.8354, 0.7182]]}, "definitions": "The barrier for holes is the channel's valence edge less the insulator's, and that for electrons is the insulator's conduction edge less the channel's. By our own rule, the glass's valence edge passes over one filled level for every 20 anions, which in oxides usually puts it 0.2 to 0.7 eV under the highest, and with nitrogen can put it further. Its conduction edge passes over up to as many empty levels that are spread over fewer than ten atoms.", "run_times": ["r²SCAN and HSE06 on the channel's crystal (8 atoms): 8 s on 16 vCPUs (Intel Xeon).", "melt, quench and vibrations of the glass with PET-MAD, 6 runs (100 atoms): 819 to 1,998 s each on 4 vCPUs (AMD EPYC, Intel Xeon).", "r²SCAN relaxation of the glass in the DFT code, 6 runs (100 atoms): 170 to 833 s each on 16 vCPUs (AMD EPYC, Intel Xeon).", "levels of the glass in the DFT code, once with HSE06 and twice with dielectric-dependent PBE0, 6 runs (100 atoms): 193 to 390 s each on 16 vCPUs (AMD EPYC).", "melt and quench of the insulator on the channel with PET-MAD, 10 runs (275 atoms): 743 to 4,496 s each on 16 vCPUs (AMD EPYC, Intel Xeon).", "r²SCAN relaxation of the stack in the DFT code, 10 runs (371 atoms): 189 to 1,110 s each on 16 vCPUs (AMD EPYC, Intel Xeon)."]}